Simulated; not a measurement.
{"formula": "ZrNiZn", "space_group": "P-62m", "property": "optical response and colour of a metal", "method": {"name": "r²SCAN", "program": "dft", "known_error": "In our tests on 21 metals, its reflectance near 633 nm missed the measured one by 4 percentage points in the median, but by 19 to 28 in copper, TiN and AuAl₂, and in an earlier test by 38 in VN."}, "notes": ["The spectrum is that of independent particles, without local fields or spin–orbit coupling. The free electrons' damping isn't calculated, but taken as 0.1 eV. The transitions between bands are smeared by 0.1 eV, and their lifetimes, which would smooth peaks and dips, are left out.", "A reflectance is a flat surface's at normal incidence, and the colour is that of its mirror reflection in daylight. They and ε are means over polarisations. The film is free-standing and has that mean ε, and the sunlight is AM1.5G. The sphere is far smaller than the wavelength, and a value for a range is a mean over photon energy.", "The lowest plasmon is taken as the first energy at which ε₁ rises through zero with an ε₂ under 2, or under 5 if that zero is sharp. The strongest peak of energy loss can lie far higher. Over 8 eV ε₁ often grazes zero, so the plasmon can be many eV wide, and another zero could have counted. Its energy hasn't been tested against measurement."], "structure": {"cell": {"a": 6.837, "c": 3.423}, "sites": [["Zr", "3f", 0.4064, 0, 0], ["Ni", "1a", 0, 0, 0], ["Ni", "2d", "1/3", "2/3", 0.5], ["Zn", "3g", 0.7439, 0, 0.5]], "relaxed_in": "r²SCAN", "starting_structure": "a calculated one from the Open Quantum Materials Database"}, "values": {"unscreened_plasma_energy_of_free_electrons_eV": 3.75, "least_unscreened_plasma_energy_over_polarisations_eV": 3.18, "polarisation_of_plasmon_and_onset": "along c", "lowest_plasmon_eV": 15.04, "interband_onset_eV": null, "reflectance_percent": {"450 nm": 59, "550 nm": 59, "633 nm": 59, "650 nm": 59}, "permittivity_at_633_nm": {"ε1": 1.7, "ε2": 29}, "interband_ε2": {"0.5 eV": 102, "0.75 eV": 40, "1 eV": 26, "1.25 eV": 19, "1.5 eV": 17, "2 eV": 28, "3 eV": 14, "5 eV": 6.7}, "colour_CIELAB": {"L*": 81, "a*": -1, "b*": 1, "C*": 1}, "sunlight_absorbed_by_an_opaque_piece_percent": 41, "daylight_through_a_10_nm_film_percent": 16, "width_of_hyperbolic_range_eV": 0.0, "absorption_of_a_small_sphere_in_water_um2_per_um3": {"400 to 700 nm": 13, "700 to 1350 nm": 5.5}, "mean_interband_ε2_from_800_to_2500_nm": 34}, "ground_state": {"method": "r²SCAN", "program": "dft", "energy_above_hull_meV_per_atom": 0, "magnetic_order": "none"}, "notes_on_the_results": {"notes": ["The free electrons' plasma energy is 3.75 eV (3.2 across c and 4.7 along c). The plasmon is given for light polarised along c, where the crystal conducts best. That polarisation's ε₁ first rises through zero at 1.47 eV, but with an ε₂ of 13 that is too damped to count as a plasmon. The lowest zero that is sharp, or has little loss, is the plasmon at 15.04 eV.", "Up to 8 eV, the mean ε₂ of the transitions between bands has local peaks of 32 at 1.9 eV and 7.9 at 5.7 eV. For light polarised along c, the ε₂ of the transitions between bands is already over 1 at 0.3 eV, the lowest energy that is looked at, so no onset is given. A clear window, in which it stays under 1 just above the plasmon, is looked for only where the plasmon lies under 5 eV.", "At 633 nm, depending on the polarisation, it reflects 60% across c and 55% along c, a contrast of 5 points.", "Between 0.5 and 5 eV, a small sphere of it in water absorbs with its most prominent peak at 1.44 eV, where its cross-section for each volume is 7.6 μm² per μm³ and ε is −2.4 + 14i for the polarisation that absorbs most. By 5 eV that cross-section has risen further, to 71. The sphere's plasmon needs ε₁ near −3.5 and a small ε₂.", "From 1.98 eV to 2.24 eV, ε₁ is negative for one polarisation and positive for another, and that is the widest of several such stretches. But to count as hyperbolic it has to be larger in size than ε₂ in both, and no such range is 0.05 eV wide. Within that stretch it comes nearest at 2.17 eV, where ε is −2.1 + 26i across c and 2.4 + 28i along c."]}, "run_times": {"this_property": ["r²SCAN single point with independent-particle optics (9 atoms, 637 k-points, 139 bands, k·p interpolation between the k-points): 1.7 min on 4 vCPUs (AMD EPYC)."]}}